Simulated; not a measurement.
{"series": "Core levels after adsorption of Zr(NMe2)4 on hydroxylated amorphous oxides", "what_changes": "the oxide", "about": "These values are gathered from the members' own records, and the series may have further members that aren't given here. A pair of members is compared in the methods that have both. The methods disagree on it if two put it in opposite orders, each by more than any stated margin, and it's otherwise too close to tell if one is within that margin. Signs are counted likewise. A percentage is null where the mean size is within the margin. Agreement between methods doesn't show that they're right.", "quantities": [{"quantity": "Zr 3d5/2 binding energy from the clean face's vacuum level, in eV", "methods_and_checks": ["Plane-wave PAW DFT in VASP 6.6.1, as the difference of total energies with and without a core hole, corrected on a surface for the hole's periodic images. Each functional takes the same structure, which r²SCAN+rVV10 in our DFT code relaxed, mostly from a learned potential's proposal. Each element's binding energies are tied to one measured line, so the functionals' agreement on their size shows little, and it's their changes between members that test them. The runs have a frozen core, and on our test molecules r²SCAN's 2p shifts of Al, Si, P and S were on average 6 to 7% larger than all-electron PySCF's, by up to 0.6 eV, and some metals' were off by as large a share or more. A small shift whose initial- and final-state parts nearly cancel can be off by a larger one. A member with unlike atoms of an element gives the sort that its note names. Unless the quantity names an element, that atom can be of another element from one member to the next, as the one that binds comes first. Outside metals each face has its own zero, its vacuum level, so a change of binding energy between faces includes that of their potentials, and spectra wouldn't show it as it stands. Members can differ in their site and coverage, and their own records have the known errors."], "members": [{"member": "amorphous Al₂O₃ with 7.2 OH per nm²", "note": "3d5/2 of Zr in Zr(NMe2)4, bonded to 4 N, and to O of the surface; its sort is unchecked against measurements", "r²SCAN": 185.85, "HSE06": 185.87, "PBEsol": 185.52}, {"member": "amorphous SiO₂ with 4.1 OH per nm²", "note": "3d5/2 of Zr in Zr(NMe2)4 (which has no bond to the surface), bonded to 4 N; its sort is unchecked against measurements", "r²SCAN": 185.92, "HSE06": 185.94, "PBEsol": 185.61}, {"member": "amorphous InGaZnO₄ with 6.9 OH per nm²", "note": "3d5/2 of Zr in Zr(NMe2)4, bonded to 4 N, and to O of the surface; its sort is unchecked against measurements", "r²SCAN": 185.45, "HSE06": 185.49, "PBEsol": 185.08}, {"member": "amorphous HfO₂ with 6.7 OH per nm²", "note": "3d5/2 of Zr in Zr(NMe2)4, bonded to 4 N, and to O of the surface; its sort is unchecked against measurements", "r²SCAN": 185.18, "HSE06": 185.23, "PBEsol": 184.84}], "agreement": {"margin": 0.1, "all methods": {"on_each_member's_sign": {"agree": 4, "disagree": 0}, "on_each_pair's_order": {"agree": 5, "disagree": 0, "too_close_to_tell": 1}}, "HSE06 against r²SCAN": {"on_each_member's_sign": {"agree": 4, "disagree": 0}, "on_each_pair's_order": {"agree": 5, "disagree": 0, "too_close_to_tell": 1}, "mean_difference": 0.0325, "mean_absolute_difference_as_percent_of_the_mean_size": 0.0, "mean_absolute_difference_in_changes_between_members_as_percent_of_their_mean_size": 4.2}, "PBEsol against r²SCAN": {"on_each_member's_sign": {"agree": 4, "disagree": 0}, "on_each_pair's_order": {"agree": 5, "disagree": 0, "too_close_to_tell": 1}, "mean_difference": -0.337, "mean_absolute_difference_as_percent_of_the_mean_size": 0.2, "mean_absolute_difference_in_changes_between_members_as_percent_of_their_mean_size": 7.3}}}, {"quantity": "shift from free Zr(NMe2)4's Zr bonded to 4 N, in eV", "methods_and_checks": ["Plane-wave PAW DFT in VASP 6.6.1, as the difference of total energies with and without a core hole, corrected on a surface for the hole's periodic images. Each functional takes the same structure, which r²SCAN+rVV10 in our DFT code relaxed, mostly from a learned potential's proposal. Each element's binding energies are tied to one measured line, so the functionals' agreement on their size shows little, and it's their changes between members that test them. The runs have a frozen core, and on our test molecules r²SCAN's 2p shifts of Al, Si, P and S were on average 6 to 7% larger than all-electron PySCF's, by up to 0.6 eV, and some metals' were off by as large a share or more. A small shift whose initial- and final-state parts nearly cancel can be off by a larger one. A member with unlike atoms of an element gives the sort that its note names. Unless the quantity names an element, that atom can be of another element from one member to the next, as the one that binds comes first. Outside metals each face has its own zero, its vacuum level, so a change of binding energy between faces includes that of their potentials, and spectra wouldn't show it as it stands. Members can differ in their site and coverage, and their own records have the known errors."], "members": [{"member": "amorphous Al₂O₃ with 7.2 OH per nm²", "note": "3d5/2 of Zr in Zr(NMe2)4, bonded to 4 N, and to O of the surface; counted from free Zr(NMe2)4's Zr bonded to 4 N; its sort is unchecked against measurements", "r²SCAN": 0.63, "HSE06": 0.65, "PBEsol": 0.58}, {"member": "amorphous SiO₂ with 4.1 OH per nm²", "note": "3d5/2 of Zr in Zr(NMe2)4 (which has no bond to the surface), bonded to 4 N; counted from free Zr(NMe2)4's Zr bonded to 4 N; its sort is unchecked against measurements", "r²SCAN": 0.71, "HSE06": 0.72, "PBEsol": 0.68}, {"member": "amorphous InGaZnO₄ with 6.9 OH per nm²", "note": "3d5/2 of Zr in Zr(NMe2)4, bonded to 4 N, and to O of the surface; counted from free Zr(NMe2)4's Zr bonded to 4 N; its sort is unchecked against measurements", "r²SCAN": 0.23, "HSE06": 0.27, "PBEsol": 0.15}, {"member": "amorphous HfO₂ with 6.7 OH per nm²", "note": "3d5/2 of Zr in Zr(NMe2)4, bonded to 4 N, and to O of the surface; counted from free Zr(NMe2)4's Zr bonded to 4 N; its sort is unchecked against measurements", "r²SCAN": -0.04, "HSE06": 0.01, "PBEsol": -0.09}], "agreement": {"margin": 0.1, "all methods": {"on_each_member's_sign": {"agree": 3, "disagree": 0, "too_close_to_tell": 1}, "on_each_pair's_order": {"agree": 5, "disagree": 0, "too_close_to_tell": 1}}, "HSE06 against r²SCAN": {"on_each_member's_sign": {"agree": 3, "disagree": 0, "too_close_to_tell": 1}, "on_each_pair's_order": {"agree": 5, "disagree": 0, "too_close_to_tell": 1}, "mean_difference": 0.03, "mean_absolute_difference_as_percent_of_the_mean_size": 7.5, "mean_absolute_difference_in_changes_between_members_as_percent_of_their_mean_size": 5.3}, "PBEsol against r²SCAN": {"on_each_member's_sign": {"agree": 3, "disagree": 0, "too_close_to_tell": 1}, "on_each_pair's_order": {"agree": 5, "disagree": 0, "too_close_to_tell": 1}, "mean_difference": -0.0525, "mean_absolute_difference_as_percent_of_the_mean_size": 13.0, "mean_absolute_difference_in_changes_between_members_as_percent_of_their_mean_size": 5.7}}}, {"quantity": "N 1s binding energy from the clean face's vacuum level, in eV", "methods_and_checks": ["Plane-wave PAW DFT in VASP 6.6.1, as the difference of total energies with and without a core hole, corrected on a surface for the hole's periodic images. Each functional takes the same structure, which r²SCAN+rVV10 in our DFT code relaxed, mostly from a learned potential's proposal. Each element's binding energies are tied to one measured line, so the functionals' agreement on their size shows little, and it's their changes between members that test them. The runs have a frozen core, and on our test molecules r²SCAN's 2p shifts of Al, Si, P and S were on average 6 to 7% larger than all-electron PySCF's, by up to 0.6 eV, and some metals' were off by as large a share or more. A small shift whose initial- and final-state parts nearly cancel can be off by a larger one. A member with unlike atoms of an element gives the sort that its note names. Unless the quantity names an element, that atom can be of another element from one member to the next, as the one that binds comes first. Outside metals each face has its own zero, its vacuum level, so a change of binding energy between faces includes that of their potentials, and spectra wouldn't show it as it stands. Members can differ in their site and coverage, and their own records have the known errors."], "members": [{"member": "amorphous Al₂O₃ with 7.2 OH per nm²", "note": "1s of N in Zr(NMe2)4, bonded to 2 C and Zr, and to Al of the surface; its sort is unchecked against measurements", "r²SCAN": 403.3, "HSE06": 403.42, "PBEsol": 403.42}, {"member": "amorphous SiO₂ with 4.1 OH per nm²", "note": "1s of N in Zr(NMe2)4 (which has no bond to the surface), bonded to 2 C and Zr; its sort is unchecked against measurements", "r²SCAN": 403.46, "HSE06": 403.51, "PBEsol": 403.6}, {"member": "amorphous InGaZnO₄ with 6.9 OH per nm²", "note": "1s of N in Zr(NMe2)4, bonded to 2 C and Zr, and to Ga of the surface; its sort is unchecked against measurements", "r²SCAN": 403.38, "HSE06": 403.49, "PBEsol": 403.5}, {"member": "amorphous HfO₂ with 6.7 OH per nm²", "note": "1s of N in Zr(NMe2)4, bonded to 2 C and Zr, and to Hf of the surface; its sort is unchecked against measurements", "r²SCAN": 402.81, "HSE06": 402.96, "PBEsol": 402.93}], "agreement": {"margin": 0.1, "all methods": {"on_each_member's_sign": {"agree": 4, "disagree": 0}, "on_each_pair's_order": {"agree": 3, "disagree": 0, "too_close_to_tell": 3}}, "HSE06 against r²SCAN": {"on_each_member's_sign": {"agree": 4, "disagree": 0}, "on_each_pair's_order": {"agree": 3, "disagree": 0, "too_close_to_tell": 3}, "mean_difference": 0.108, "mean_absolute_difference_as_percent_of_the_mean_size": 0.0, "mean_absolute_difference_in_changes_between_members_as_percent_of_their_mean_size": 15.3}, "PBEsol against r²SCAN": {"on_each_member's_sign": {"agree": 4, "disagree": 0}, "on_each_pair's_order": {"agree": 4, "disagree": 0, "too_close_to_tell": 2}, "mean_difference": 0.125, "mean_absolute_difference_as_percent_of_the_mean_size": 0.0, "mean_absolute_difference_in_changes_between_members_as_percent_of_their_mean_size": 3.0}}}, {"quantity": "shift from free Zr(NMe2)4's N bonded to 2 C and Zr, in eV", "methods_and_checks": ["Plane-wave PAW DFT in VASP 6.6.1, as the difference of total energies with and without a core hole, corrected on a surface for the hole's periodic images. Each functional takes the same structure, which r²SCAN+rVV10 in our DFT code relaxed, mostly from a learned potential's proposal. Each element's binding energies are tied to one measured line, so the functionals' agreement on their size shows little, and it's their changes between members that test them. The runs have a frozen core, and on our test molecules r²SCAN's 2p shifts of Al, Si, P and S were on average 6 to 7% larger than all-electron PySCF's, by up to 0.6 eV, and some metals' were off by as large a share or more. A small shift whose initial- and final-state parts nearly cancel can be off by a larger one. A member with unlike atoms of an element gives the sort that its note names. Unless the quantity names an element, that atom can be of another element from one member to the next, as the one that binds comes first. Outside metals each face has its own zero, its vacuum level, so a change of binding energy between faces includes that of their potentials, and spectra wouldn't show it as it stands. Members can differ in their site and coverage, and their own records have the known errors."], "members": [{"member": "amorphous Al₂O₃ with 7.2 OH per nm²", "note": "1s of N in Zr(NMe2)4, bonded to 2 C and Zr, and to Al of the surface; counted from free Zr(NMe2)4's N bonded to 2 C and Zr; its sort is unchecked against measurements", "r²SCAN": 0.45, "HSE06": 0.54, "PBEsol": 0.41}, {"member": "amorphous SiO₂ with 4.1 OH per nm²", "note": "1s of N in Zr(NMe2)4 (which has no bond to the surface), bonded to 2 C and Zr; counted from free Zr(NMe2)4's N bonded to 2 C and Zr; its sort is unchecked against measurements", "r²SCAN": 0.61, "HSE06": 0.63, "PBEsol": 0.59}, {"member": "amorphous InGaZnO₄ with 6.9 OH per nm²", "note": "1s of N in Zr(NMe2)4, bonded to 2 C and Zr, and to Ga of the surface; counted from free Zr(NMe2)4's N bonded to 2 C and Zr; its sort is unchecked against measurements", "r²SCAN": 0.54, "HSE06": 0.62, "PBEsol": 0.49}, {"member": "amorphous HfO₂ with 6.7 OH per nm²", "note": "1s of N in Zr(NMe2)4, bonded to 2 C and Zr, and to Hf of the surface; counted from free Zr(NMe2)4's N bonded to 2 C and Zr; its sort is unchecked against measurements", "r²SCAN": -0.03, "HSE06": 0.08, "PBEsol": -0.08}], "agreement": {"margin": 0.1, "all methods": {"on_each_member's_sign": {"agree": 3, "disagree": 0, "too_close_to_tell": 1}, "on_each_pair's_order": {"agree": 3, "disagree": 0, "too_close_to_tell": 3}}, "HSE06 against r²SCAN": {"on_each_member's_sign": {"agree": 3, "disagree": 0, "too_close_to_tell": 1}, "on_each_pair's_order": {"agree": 3, "disagree": 0, "too_close_to_tell": 3}, "mean_difference": 0.075, "mean_absolute_difference_as_percent_of_the_mean_size": 18.4, "mean_absolute_difference_in_changes_between_members_as_percent_of_their_mean_size": 13.9}, "PBEsol against r²SCAN": {"on_each_member's_sign": {"agree": 3, "disagree": 0, "too_close_to_tell": 1}, "on_each_pair's_order": {"agree": 4, "disagree": 0, "too_close_to_tell": 2}, "mean_difference": -0.04, "mean_absolute_difference_as_percent_of_the_mean_size": 9.8, "mean_absolute_difference_in_changes_between_members_as_percent_of_their_mean_size": 5.0}}}, {"quantity": "C 1s binding energy from the clean face's vacuum level, in eV", "methods_and_checks": ["Plane-wave PAW DFT in VASP 6.6.1, as the difference of total energies with and without a core hole, corrected on a surface for the hole's periodic images. Each functional takes the same structure, which r²SCAN+rVV10 in our DFT code relaxed, mostly from a learned potential's proposal. Each element's binding energies are tied to one measured line, so the functionals' agreement on their size shows little, and it's their changes between members that test them. The runs have a frozen core, and on our test molecules r²SCAN's 2p shifts of Al, Si, P and S were on average 6 to 7% larger than all-electron PySCF's, by up to 0.6 eV, and some metals' were off by as large a share or more. A small shift whose initial- and final-state parts nearly cancel can be off by a larger one. A member with unlike atoms of an element gives the sort that its note names. Unless the quantity names an element, that atom can be of another element from one member to the next, as the one that binds comes first. Outside metals each face has its own zero, its vacuum level, so a change of binding energy between faces includes that of their potentials, and spectra wouldn't show it as it stands. Members can differ in their site and coverage, and their own records have the known errors."], "members": [{"member": "amorphous Al₂O₃ with 7.2 OH per nm²", "note": "1s of C in Zr(NMe2)4, bonded to 3 H and N; its sort is unchecked against measurements", "r²SCAN": 290.48, "HSE06": 290.52, "PBEsol": 290.41}, {"member": "amorphous SiO₂ with 4.1 OH per nm²", "note": "1s of C in Zr(NMe2)4 (which has no bond to the surface), bonded to 3 H and N; its sort is unchecked against measurements", "r²SCAN": 291.15, "HSE06": 291.18, "PBEsol": 291.07}, {"member": "amorphous InGaZnO₄ with 6.9 OH per nm²", "note": "1s of C in Zr(NMe2)4, bonded to 3 H and N; its sort is unchecked against measurements", "r²SCAN": 290.55, "HSE06": 290.6, "PBEsol": 290.49}, {"member": "amorphous HfO₂ with 6.7 OH per nm²", "note": "1s of C in Zr(NMe2)4, bonded to 3 H and N; its sort is unchecked against measurements", "r²SCAN": 290.34, "HSE06": 290.4, "PBEsol": 290.29}], "agreement": {"margin": 0.1, "all methods": {"on_each_member's_sign": {"agree": 4, "disagree": 0}, "on_each_pair's_order": {"agree": 5, "disagree": 0, "too_close_to_tell": 1}}, "HSE06 against r²SCAN": {"on_each_member's_sign": {"agree": 4, "disagree": 0}, "on_each_pair's_order": {"agree": 5, "disagree": 0, "too_close_to_tell": 1}, "mean_difference": 0.045, "mean_absolute_difference_as_percent_of_the_mean_size": 0.0, "mean_absolute_difference_in_changes_between_members_as_percent_of_their_mean_size": 4.0}, "PBEsol against r²SCAN": {"on_each_member's_sign": {"agree": 4, "disagree": 0}, "on_each_pair's_order": {"agree": 5, "disagree": 0, "too_close_to_tell": 1}, "mean_difference": -0.065, "mean_absolute_difference_as_percent_of_the_mean_size": 0.0, "mean_absolute_difference_in_changes_between_members_as_percent_of_their_mean_size": 4.0}}}, {"quantity": "shift from free Zr(NMe2)4's C bonded to 3 H and N, in eV", "methods_and_checks": ["Plane-wave PAW DFT in VASP 6.6.1, as the difference of total energies with and without a core hole, corrected on a surface for the hole's periodic images. Each functional takes the same structure, which r²SCAN+rVV10 in our DFT code relaxed, mostly from a learned potential's proposal. Each element's binding energies are tied to one measured line, so the functionals' agreement on their size shows little, and it's their changes between members that test them. The runs have a frozen core, and on our test molecules r²SCAN's 2p shifts of Al, Si, P and S were on average 6 to 7% larger than all-electron PySCF's, by up to 0.6 eV, and some metals' were off by as large a share or more. A small shift whose initial- and final-state parts nearly cancel can be off by a larger one. A member with unlike atoms of an element gives the sort that its note names. Unless the quantity names an element, that atom can be of another element from one member to the next, as the one that binds comes first. Outside metals each face has its own zero, its vacuum level, so a change of binding energy between faces includes that of their potentials, and spectra wouldn't show it as it stands. Members can differ in their site and coverage, and their own records have the known errors."], "members": [{"member": "amorphous Al₂O₃ with 7.2 OH per nm²", "note": "1s of C in Zr(NMe2)4, bonded to 3 H and N; counted from free Zr(NMe2)4's C bonded to 3 H and N (the mean of 8 such atoms, at 290.89 eV in r²SCAN, which lie from 290.81 to 290.98); its sort is unchecked against measurements", "r²SCAN": -0.41, "HSE06": -0.4, "PBEsol": -0.45}, {"member": "amorphous SiO₂ with 4.1 OH per nm²", "note": "1s of C in Zr(NMe2)4 (which has no bond to the surface), bonded to 3 H and N; counted from free Zr(NMe2)4's C bonded to 3 H and N (the mean of 8 such atoms, at 290.89 eV in r²SCAN, which lie from 290.81 to 290.98); its sort is unchecked against measurements", "r²SCAN": 0.25, "HSE06": 0.26, "PBEsol": 0.2}, {"member": "amorphous InGaZnO₄ with 6.9 OH per nm²", "note": "1s of C in Zr(NMe2)4, bonded to 3 H and N; counted from free Zr(NMe2)4's C bonded to 3 H and N (the mean of 8 such atoms, at 290.89 eV in r²SCAN, which lie from 290.81 to 290.98); its sort is unchecked against measurements", "r²SCAN": -0.34, "HSE06": -0.32, "PBEsol": -0.37}, {"member": "amorphous HfO₂ with 6.7 OH per nm²", "note": "1s of C in Zr(NMe2)4, bonded to 3 H and N; counted from free Zr(NMe2)4's C bonded to 3 H and N (the mean of 8 such atoms, at 290.89 eV in r²SCAN, which lie from 290.81 to 290.98); its sort is unchecked against measurements", "r²SCAN": -0.56, "HSE06": -0.52, "PBEsol": -0.57}], "agreement": {"margin": 0.1, "all methods": {"on_each_member's_sign": {"agree": 4, "disagree": 0}, "on_each_pair's_order": {"agree": 5, "disagree": 0, "too_close_to_tell": 1}}, "HSE06 against r²SCAN": {"on_each_member's_sign": {"agree": 4, "disagree": 0}, "on_each_pair's_order": {"agree": 5, "disagree": 0, "too_close_to_tell": 1}, "mean_difference": 0.02, "mean_absolute_difference_as_percent_of_the_mean_size": 5.1, "mean_absolute_difference_in_changes_between_members_as_percent_of_their_mean_size": 4.0}, "PBEsol against r²SCAN": {"on_each_member's_sign": {"agree": 4, "disagree": 0}, "on_each_pair's_order": {"agree": 5, "disagree": 0, "too_close_to_tell": 1}, "mean_difference": -0.0325, "mean_absolute_difference_as_percent_of_the_mean_size": 8.3, "mean_absolute_difference_in_changes_between_members_as_percent_of_their_mean_size": 5.2}}}, {"quantity": "shift from the substrate's own line, of a surface atom that the species has changed, in eV", "methods_and_checks": ["Plane-wave PAW DFT in VASP 6.6.1, as the difference of total energies with and without a core hole, corrected on a surface for the hole's periodic images. Each functional takes the same structure, which r²SCAN+rVV10 in our DFT code relaxed, mostly from a learned potential's proposal. Each element's binding energies are tied to one measured line, so the functionals' agreement on their size shows little, and it's their changes between members that test them. The runs have a frozen core, and on our test molecules r²SCAN's 2p shifts of Al, Si, P and S were on average 6 to 7% larger than all-electron PySCF's, by up to 0.6 eV, and some metals' were off by as large a share or more. A small shift whose initial- and final-state parts nearly cancel can be off by a larger one. A member with unlike atoms of an element gives the sort that its note names. Unless the quantity names an element, that atom can be of another element from one member to the next, as the one that binds comes first. Outside metals each face has its own zero, its vacuum level, so a change of binding energy between faces includes that of their potentials, and spectra wouldn't show it as it stands. Members can differ in their site and coverage, and their own records have the known errors."], "members": [{"member": "amorphous Al₂O₃ with 7.2 OH per nm²", "note": "1s of surface O bonded to H and 2 Al, and to Zr of the species; its sort is unchecked against measurements", "r²SCAN": 1.19, "HSE06": 1.22, "PBEsol": 1.11}, {"member": "amorphous InGaZnO₄ with 6.9 OH per nm²", "note": "1s of surface O bonded to H and Ga, and to Zr of the species; its sort is unchecked against measurements", "r²SCAN": 1.64, "HSE06": 1.68, "PBEsol": 1.47}, {"member": "amorphous HfO₂ with 6.7 OH per nm²", "note": "4f7/2 of surface Hf bonded to 6 O, and to N of the species; its sort is unchecked against measurements", "r²SCAN": 0.55, "HSE06": 0.63, "PBEsol": 0.47}], "agreement": {"margin": 0.1, "all methods": {"on_each_member's_sign": {"agree": 3, "disagree": 0}, "on_each_pair's_order": {"agree": 3, "disagree": 0}}, "HSE06 against r²SCAN": {"on_each_member's_sign": {"agree": 3, "disagree": 0}, "on_each_pair's_order": {"agree": 3, "disagree": 0}, "mean_difference": 0.05, "mean_absolute_difference_as_percent_of_the_mean_size": 4.4, "mean_absolute_difference_in_changes_between_members_as_percent_of_their_mean_size": 4.6}, "PBEsol against r²SCAN": {"on_each_member's_sign": {"agree": 3, "disagree": 0}, "on_each_pair's_order": {"agree": 3, "disagree": 0}, "mean_difference": -0.11, "mean_absolute_difference_as_percent_of_the_mean_size": 9.8, "mean_absolute_difference_in_changes_between_members_as_percent_of_their_mean_size": 8.3}}}]}